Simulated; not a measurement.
{"formula": "Tl3VCl7", "space_group": "Cm", "property": "refractive index and optical absorption", "method": {"name": "r²SCAN+U+rVV10 by independent particles, moved to HSE06's gap, without excitons, local fields, phonons or spin–orbit coupling", "program": "dft", "known_error": "We have no test on magnets, and in our tests on 54 other crystals with direct gaps over 1.2 eV, it missed the refractive index measured below the gap by 3% on average."}, "notes": ["Spin–orbit coupling, which is left out, may change the gap and this spectrum.", "HSE06 can hold up moments and open a false gap in a compound that is really a metal, as many with one d electron or a mixed valence are.", "The onsets share the error of HSE06's gap. In our tests on 44 magnetic insulators of 3d metals, HSE06 missed the measured gap, mostly an edge of absorption, by 0.7 eV on average, and was usually too wide.", "Coordinates of k are in the reciprocal axes of the conventional cell.", "The remaining notes are on the crystal's structure and ground state.", "In our tests on five chlorides and bromides, the gap in r²SCAN with a U was up to 1.5 eV too narrow.", "r²SCAN+U+rVV10 can choose the wrong magnetic order, or give one to a crystal that really has none.", "A U can give moments to a compound with one d electron that really has none, as it does the metal SrVO₃, and VO₂, whose ions really pair."], "caution": "Some of these results are doubtful; see the notes after them.", "structure": {"cell": {"a": 9.411, "b": 9.798, "c": 7.163, "beta": 112.07}, "sites": [["Tl", "2a", 0, 0, 0], ["Tl", "4b", 0.0323, 0.2546, 0.4339], ["V", "2a", 0.5214, 0, -0.0753], ["Cl", "2a", 0.381, 0, 0.1234], ["Cl", "2a", 0.6612, 0, 0.7149], ["Cl", "2a", 0.9927, 0, 0.6093], ["Cl", "4b", 0.1877, 0.3306, 0.1173], ["Cl", "4b", 0.3682, 0.1728, 0.7252]], "relaxed_in": "r²SCAN+U+rVV10 (U = 1 eV on V)", "starting_structure": "a calculated one from the Alexandria database"}, "values": {"refractive_index_at_long_wavelengths": 2.42, "electronic_permittivity": 5.85, "refractive_index_at_589_nm": 1.95, "refractive_index_at_589_nm_by_polarisation": {"at 5° from c": 1.66, "along b": 1.82, "nearly perpendicular to the bc plane": 2.36}, "birefringence_at_long_wavelengths": 0.54, "birefringence_at_589_nm": 0.698, "abbe_number": null, "onset_of_direct_absorption_at_1_per_μm_eV": 1.33, "onset_above_band_gap_eV": 0.05, "onset_of_direct_absorption_at_10_per_μm_eV": 1.34, "direct_absorption_at_589_nm_per_μm": 9.0, "efficiency_of_an_ideal_solar_cell_0.5_μm_thick_by_direct_absorption_percent": 31.6}, "ground_state": {"method": "r²SCAN+U+rVV10", "program": "dft", "energy_above_hull_meV_per_atom": 83, "magnetic_order": "ferromagnetic"}, "notes_on_the_results": {"notes": ["Every transition is moved up by 0.72 eV, which makes the least direct gap 1.33 eV, as in HSE06. The band gap in HSE06 is 1.27 eV, and without phonons nothing is absorbed between the two.", "The transition across r²SCAN+U+rVV10's least direct gap, at a point near k = (0, 0.58, 0), is weak: its Kane energy 2|p|²/m is 0.35 eV, as a mean over polarisations. No transition at that point up to 3.0 eV higher has a mean Kane energy of 1 eV. But absorption is strong just above that gap, so the transition across the least direct gap doesn't describe the edge.", "Some polarisation reaches 1 per μm at 1.33 eV, and at 1.58 eV all of them do, a spread of 0.26 eV. The first polarisation lies along c and the last nearly perpendicular to the bc plane, 87° apart.", "Up to 8 eV, the mean ε₂, smoothed by 0.1 eV, has peaks of 5.5 at 1.6 eV, 3.0 at 2.7 eV and 5.7 at 7.0 eV.", "Light of 589 nm lies above the direct gap, so the index there is the real part of a complex one, which we haven't tested and which can change fast with the wavelength. The mean index rises by 0.7347 from 656 to 486 nm, for an Abbe number of 1.3, which doesn't count, since the crystal absorbs at or near those wavelengths.", "Sunlight (AM1.5G) offers 36.7 mA/cm² above the band gap of 1.27 eV, of which a film 500 nm thick on a mirror, with no reflection at its front, absorbs 35.3 by direct transitions. With only the radiative loss of a perfect absorber with that gap, a film's efficiency would be 31.6%. That is as uncertain as the absorption near the edge.", "The shift exceeds the gap that it corrects, so the strength of the absorption near the edge is uncertain. Where that absorption is strong, the index is uncertain too, even at long wavelengths. In a magnet one shift for all transitions is crude, and those within an ion's own shell, which colour many such crystals, are missing. With Tl, spin–orbit coupling could lower the edge by anything from almost nothing to about 1.2 eV, and no value from this spectrum is corrected for that. If p, d or f levels of Tl form a band edge, spin–orbit coupling mixes them, which can brighten a weak or forbidden transition, though not one that parity forbids, and can shrink the spread between polarisations.", "The remaining notes are on the crystal's structure and ground state.", "The crystal's relaxation moved far from the starting structure."]}, "run_times": {"this_property": ["HSE06 single point with band energies (11 atoms, 3×3×3 k-mesh, bands at 9 k-points, spin-polarised): 72 s on 16 vCPUs (Intel Xeon).", "r²SCAN+U+rVV10 single point with independent-particle optics (11 atoms, 144 k-points, 111 bands, k·p interpolation between the k-points, spin-polarised): 95 s on 16 vCPUs (Intel Xeon).", "r²SCAN+U+rVV10 single point with independent-particle optics (11 atoms, 144 k-points, 1 k-point for the optics, 23 empty bands, spin-polarised): 67 s on 16 vCPUs (Intel Xeon).", "Together these used 62 vCPU-minutes."]}}